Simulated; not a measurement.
{"material": "amorphous Nb₂O₅ on monolayer MoSe₂", "family": "amorphous insulators on monolayer channels", "design": {"channel": "MoSe2", "host": "Nb", "guest": null, "share": 0.2, "nitrogen": 0}, "what": "one periodic stack of amorphous Nb₂O₅ and monolayer MoSe₂, with two interfaces", "formula": "Mo12Nb34H8O89Se24", "method": "A stack is periodic, with one perfect trigonal prismatic sheet of 12 formula units between the two faces of a film of the insulator. The film was melted and quenched alone by the learned potential PET-MAD, with every mass set to 25 u, and four hydrogens on each face, which extra anions balance (two H₂O in an oxide). Restraints kept it within 21 Å, the anions apart, and each hydrogen on an anion near its face. That potential, with D3's dispersion, laid the sheet on the film and set the stack's height. Then r²SCAN+rVV10 relaxed its atoms for up to about eight steps at Γ, and r²SCAN at one other k-point lined up the sheet and the film's middle by the potentials at their atoms. The insulator's edges are medians over 6 cells of the glass alone, which PET-MAD quenched and r²SCAN relaxed. They are from PBE0 with 1/ε∞ of exact exchange, in one snapshot of PET-MAD's zero-point and 300 K vibrations. The sheet is cut from the 2H crystal, as r²SCAN+rVV10 relaxes that. Its edges are the free sheet's in HSE06, each moved as spin–orbit coupling moves r²SCAN's. The code is our DFT code, but for the crystal, the spin–orbit shifts and the glass's ε∞, which are VASP's.", "check_against_measurements": {"summary": "This method failed its check, against 20 barriers for holes by photoemission on MoS₂ and WS₂ of one or more layers. A change of insulator was 1.31 eV off (root mean square), where 0.5 was allowed and predicting no change gives 1.28. The values were 1.0 eV off, and the worst, one each of TiO₂ and ZnO, 2.5 eV. Three changes of channel on silica were 0.95 eV off, against 0.57. Six conduction edges by internal photoemission were from 0.4 eV too low to 1.4 eV too high. These figures are from before hydrogen was tethered to the anions in the melt. The channel's gap, which the barrier for electrons subtracts, is unchecked, as are the density, the permittivity and the bonds.", "properties": {}}, "caveats": ["The barriers rest on the dipoles of the film's faces, which the potential and the assumed amount of hydrogen set, and the standard errors leave that out. The potential feels no long-range field, and nothing keeps a film unpolarised. So a stack's barriers are for the film's middle, between faces whose own can differ by 2 eV. An insulator that is grown on a sheet may meet it quite differently, and its screening of the sheet's gap isn't included.", "A stack has a gap if r²SCAN gives it over 0.3 eV at its one k-point. The others are averaged in, and the mean is unsound if they are the majority.", "By our own rule, a cell is partly crystallised if its cations' strongest Bragg peak is over half a perfect crystal's. Glassy ones have 0.15 to 0.4 of it, and some lie between.", "The hybrid's gaps of these glasses can miss those of real films by about 2 eV either way. Silica's is 9.9 eV against a measured 8.9 (Afanas'ev and Stesmans, 2000).", "The quick quench leaves defects in some films, such as molecules of water, or silicon with under four anions."], "this_stack": {"electron_barrier_ev": -0.198, "hole_barrier_ev": 3.667, "r2scan_gap_at_one_k_point_ev": 1.064}, "mean_of_all_stacks": {"electron_barrier_ev": -0.175, "hole_barrier_ev": 3.644, "percent_with_a_gap": 100.0}, "partly_crystallised": false, "strongest_bragg_peak_of_the_cations": 0.266, "closest_pair_across_without_hydrogen": {"atoms": "Se–O", "angstrom": 3.1}, "hydrogens_on_no_anion": 0, "oxygens_with_two_or_more_hydrogens": 3, "quench_ps": 14.4, "structure_from_learned_potential": {"lattice_angstrom": [[11.46, 0.0, 0.0], [-5.73, 9.924, 0.0], [0.0, 0.0, 24.952]], "sites_fractional": [["Mo", 0.1614, 0.6629, 0.0572], ["Se", 0.8286, 0.3296, 0.9914], ["Se", 0.8286, 0.3283, 0.1237], ["Mo", 0.3289, 0.996, 0.0572], ["Se", 0.9948, 0.6624, 0.9909], ["Se", 0.995, 0.6627, 0.124], ["Mo", 0.1629, 0.1622, 0.0563], ["Se", 0.829, 0.8291, 0.9912], ["Se", 0.8282, 0.8294, 0.1238], ["Mo", 0.3291, 0.4961, 0.0567], ["Se", 0.9951, 0.1622, 0.9906], ["Se", 0.9973, 0.1627, 0.1226], ["Mo", 0.4947, 0.8286, 0.0569], ["Se", 0.1619, 0.4964, 0.9906], ["Se", 0.1619, 0.496, 0.123], ["Mo", 0.496, 0.3287, 0.057], ["Se", 0.1621, 0.9944, 0.9907], ["Se", 0.1623, 0.9969, 0.1235], ["Mo", 0.662, 0.6622, 0.0573], ["Se", 0.33, 0.3298, 0.9903], ["Se", 0.3286, 0.3288, 0.1221], ["Mo", 0.8285, 0.9956, 0.0574], ["Se", 0.4959, 0.6625, 0.9905], ["Se", 0.4949, 0.6623, 0.1232], ["Mo", 0.6611, 0.1618, 0.0576], ["Se", 0.3278, 0.8287, 0.9909], ["Se", 0.3289, 0.8295, 0.1235], ["Mo", 0.8283, 0.496, 0.0575], ["Se", 0.4954, 0.1618, 0.9908], ["Se", 0.4949, 0.1623, 0.1239], ["Mo", 0.9955, 0.8291, 0.0575], ["Se", 0.6626, 0.4961, 0.9909], ["Se", 0.6614, 0.4954, 0.1237], ["Mo", 0.9955, 0.3289, 0.0571], ["Se", 0.6618, 0.9955, 0.991], ["Se", 0.6603, 0.9942, 0.1232], ["O", 0.8586, 0.1675, 0.4239], ["O", 0.0782, 0.5933, 0.5007], ["O", 0.8324, 0.123, 0.2179], ["O", 0.6695, 0.42, 0.3529], ["O", 0.6712, 0.764, 0.7566], ["Nb", 0.9996, 0.0049, 0.5721], ["O", 0.1909, 0.8916, 0.6803], ["Nb", 0.8595, 0.8668, 0.3624], ["O", 0.0725, 0.1493, 0.26], ["O", 0.1636, 0.6834, 0.75], ["O", 0.209, 0.8408, 0.4357], ["Nb", 0.4458, 0.6961, 0.5184], ["O", 0.9907, 0.082, 0.3602], ["Nb", 0.0543, 0.2293, 0.6764], ["O", 0.7248, 0.1073, 0.5799], ["Nb", 0.7396, 0.123, 0.7379], ["Nb", 0.5143, 0.2115, 0.7022], ["Nb", 0.3066, 0.982, 0.5928], ["O", 0.2628, 0.1225, 0.338], ["Nb", 0.2911, 0.814, 0.8126], ["O", 0.6239, 0.0573, 0.4721], ["Nb", 0.5476, 0.307, 0.4193], ["O", 0.1615, 0.6929, 0.8597], ["Nb", 0.8874, 0.1037, 0.2799], ["Nb", 0.7051, 0.2901, 0.3113], ["O", 0.7107, 0.9159, 0.381], ["O", 0.0453, 0.8932, 0.3688], ["Nb", 0.7987, 0.7706, 0.4917], ["O", 0.6116, 0.6184, 0.6481], ["O", 0.1283, 0.4622, 0.4036], ["Nb", 0.241, 0.7414, 0.6856], ["O", 0.6251, 0.3286, 0.5778], ["Nb", 0.1767, 0.0002, 0.7335], ["O", 0.0427, 0.3102, 0.4892], ["O", 0.0151, 0.1648, 0.6084], ["O", 0.8182, 0.5407, 0.6295], ["O", 0.2708, 0.9784, 0.5144], ["O", 0.1452, 0.1467, 0.7069], ["O", 0.8849, 0.4272, 0.2918], ["O", 0.8126, 0.3371, 0.4854], ["O", 0.4729, 0.9208, 0.396], ["O", 0.3606, 0.1505, 0.7439], ["O", 0.5416, 0.2161, 0.4843], ["O", 0.3815, 0.8074, 0.4944], ["O", 0.0255, 0.3044, 0.3124], ["O", 0.4009, 0.6387, 0.379], ["O", 0.986, 0.8369, 0.5315], ["Nb", 0.69, 0.2308, 0.5411], ["O", 0.9066, 0.4982, 0.8431], ["Nb", 0.6776, 0.0512, 0.3965], ["O", 0.8756, 0.4751, 0.7246], ["O", 0.9331, 0.497, 0.3941], ["O", 0.6272, 0.2231, 0.762], ["O", 0.4876, 0.0446, 0.5545], ["Nb", 0.9952, 0.4299, 0.4643], ["O", 0.4414, 0.4089, 0.6051], ["O", 0.3668, 0.5932, 0.5844], ["O", 0.6044, 0.732, 0.4873], ["O", 0.1671, 0.7879, 0.5752], ["O", 0.316, 0.4774, 0.2239], ["O", 0.4641, 0.5563, 0.7283], ["O", 0.3978, 0.874, 0.7397], ["O", 0.1628, 0.0248, 0.5973], ["Nb", 0.6514, 0.5036, 0.6011], ["O", 0.3891, 0.8888, 0.6333], ["Nb", 0.3767, 0.7739, 0.3398], ["O", 0.0712, 0.1067, 0.5081], ["O", 0.6247, 0.1252, 0.676], ["O", 0.1963, 0.6143, 0.3104], ["O", 0.845, 0.6916, 0.3353], ["O", 0.3407, 0.2604, 0.2529], ["Nb", 0.2265, 0.9563, 0.3727], ["O", 0.7418, 0.7107, 0.4144], ["Nb", 0.9238, 0.4549, 0.6487], ["Nb", 0.6423, 0.5723, 0.732], ["O", 0.9049, 0.9404, 0.4407], ["Nb", 0.5853, 0.9624, 0.6192], ["O", 0.7516, 0.1386, 0.3218], ["Nb", 0.0428, 0.4667, 0.3344], ["O", 0.5593, 0.8303, 0.5729], ["O", 0.6725, 0.4847, 0.7887], ["O", 0.7146, 0.6149, 0.5421], ["Nb", 0.7993, 0.4061, 0.7903], ["O", 0.2049, 0.9212, 0.7937], ["O", 0.6384, 0.9707, 0.7758], ["Nb", 0.5005, 0.7705, 0.7462], ["O", 0.8858, 0.0785, 0.7192], ["Nb", 0.0078, 0.1433, 0.4431], ["O", 0.4078, 0.1326, 0.6395], ["O", 0.926, 0.6905, 0.4572], ["O", 0.1047, 0.5879, 0.6453], ["O", 0.3368, 0.525, 0.4782], ["O", 0.8201, 0.9081, 0.5384], ["O", 0.8641, 0.3611, 0.5857], ["Nb", 0.1075, 0.7789, 0.5045], ["Nb", 0.8134, 0.584, 0.3956], ["O", 0.6504, 0.905, 0.677], ["O", 0.9876, 0.9256, 0.7524], ["Nb", 0.4295, 0.9962, 0.4713], ["O", 0.8972, 0.9042, 0.6406], ["Nb", 0.3213, 0.4633, 0.4078], ["O", 0.5878, 0.3972, 0.6888], ["O", 0.5934, 0.2471, 0.2586], ["O", 0.4342, 0.3834, 0.4125], ["O", 0.1744, 0.26, 0.4088], ["O", 0.2903, 0.4047, 0.3285], ["O", 0.2761, 0.8729, 0.323], ["O", 0.4019, 0.7129, 0.8069], ["O", 0.6172, 0.1964, 0.3808], ["O", 0.6666, 0.1761, 0.8736], ["Nb", 0.3995, 0.5183, 0.6451], ["O", 0.9306, 0.3016, 0.683], ["Nb", 0.1766, 0.2194, 0.3226], ["O", 0.8436, 0.2542, 0.7892], ["O", 0.8251, 0.9143, 0.2925], ["O", 0.3753, 0.091, 0.4186], ["O", 0.3748, 0.6833, 0.6843], ["O", 0.2178, 0.3963, 0.6684], ["O", 0.8172, 0.6961, 0.7121], ["O", 0.6811, 0.4641, 0.4503], ["O", 0.4872, 0.8195, 0.2879], ["Nb", 0.837, 0.8779, 0.7095], ["O", 0.4184, 0.9413, 0.8584], ["H", 0.3231, 0.494, 0.2623], ["H", 0.4185, 0.2497, 0.2595], ["H", 0.2243, 0.4054, 0.2195], ["H", 0.372, 0.3474, 0.2357], ["H", 0.7097, 0.2129, 0.9076], ["H", 0.0678, 0.6175, 0.8537], ["H", 0.5065, 0.022, 0.864], ["H", 0.7355, 0.1724, 0.852]]}, "structure_after_r2scan": {"lattice_angstrom": [[11.46, 0.0, 0.0], [-5.73, 9.924, 0.0], [0.0, 0.0, 24.952]], "sites_fractional": [["Mo", 0.1632, 0.6661, 0.0481], ["Se", 0.8318, 0.3337, 0.9822], ["Se", 0.8303, 0.3325, 0.1147], ["Mo", 0.3297, 0.9988, 0.0479], ["Se", 0.997, 0.6663, 0.9814], ["Se", 0.9967, 0.6666, 0.1147], ["Mo", 0.1636, 0.1656, 0.0474], ["Se", 0.8304, 0.8332, 0.9812], ["Se", 0.8299, 0.8332, 0.1144], ["Mo", 0.3307, 0.5, 0.0476], ["Se", 0.997, 0.1662, 0.9811], ["Se", 0.9978, 0.1656, 0.1143], ["Mo", 0.4965, 0.8328, 0.0474], ["Se", 0.1636, 0.4999, 0.9813], ["Se", 0.164, 0.4994, 0.1146], ["Mo", 0.4973, 0.3332, 0.0478], ["Se", 0.1634, 0.9985, 0.981], ["Se", 0.1635, 0.9996, 0.1145], ["Mo", 0.6636, 0.6663, 0.0476], ["Se", 0.3307, 0.3331, 0.9811], ["Se", 0.3299, 0.3322, 0.1138], ["Mo", 0.8301, 0.9998, 0.0478], ["Se", 0.4969, 0.6662, 0.9808], ["Se", 0.4975, 0.6671, 0.1141], ["Mo", 0.6634, 0.1657, 0.0481], ["Se", 0.329, 0.8319, 0.9813], ["Se", 0.3306, 0.8329, 0.1146], ["Mo", 0.8304, 0.5001, 0.0482], ["Se", 0.4962, 0.1658, 0.9817], ["Se", 0.4966, 0.166, 0.1146], ["Mo", 0.9968, 0.8329, 0.0479], ["Se", 0.6641, 0.4997, 0.9811], ["Se", 0.6634, 0.5, 0.1146], ["Mo", 0.9977, 0.3324, 0.0482], ["Se", 0.6635, 0.9999, 0.9809], ["Se", 0.6624, 0.9983, 0.1142], ["O", 0.8568, 0.1637, 0.426], ["O", 0.0774, 0.5893, 0.5032], ["O", 0.821, 0.1112, 0.2203], ["O", 0.6651, 0.4172, 0.3572], ["O", 0.6761, 0.7628, 0.7596], ["Nb", 0.0009, 0.0032, 0.5742], ["O", 0.1928, 0.8872, 0.682], ["Nb", 0.8576, 0.8621, 0.3651], ["O", 0.0614, 0.1412, 0.2623], ["O", 0.167, 0.6831, 0.7532], ["O", 0.2102, 0.8381, 0.4385], ["Nb", 0.4443, 0.6906, 0.5212], ["O", 0.987, 0.0744, 0.363], ["Nb", 0.0576, 0.2268, 0.6802], ["O", 0.7259, 0.1013, 0.5815], ["Nb", 0.7377, 0.1175, 0.7402], ["Nb", 0.5173, 0.2104, 0.7041], ["Nb", 0.3063, 0.9774, 0.5959], ["O", 0.2554, 0.1206, 0.3419], ["Nb", 0.2987, 0.8148, 0.8142], ["O", 0.6218, 0.0532, 0.4751], ["Nb", 0.5436, 0.3027, 0.4237], ["O", 0.1714, 0.6966, 0.8618], ["Nb", 0.8776, 0.094, 0.2814], ["Nb", 0.6997, 0.286, 0.315], ["O", 0.7068, 0.9106, 0.3847], ["O", 0.0425, 0.8877, 0.3734], ["Nb", 0.7988, 0.7679, 0.4947], ["O", 0.614, 0.6184, 0.6517], ["O", 0.1251, 0.4611, 0.4058], ["Nb", 0.2424, 0.7377, 0.6881], ["O", 0.6237, 0.3252, 0.5815], ["Nb", 0.178, 0.9957, 0.7356], ["O", 0.0422, 0.3076, 0.4907], ["O", 0.0187, 0.1626, 0.612], ["O", 0.8189, 0.538, 0.6321], ["O", 0.272, 0.9762, 0.5177], ["O", 0.147, 0.1427, 0.7095], ["O", 0.8798, 0.4229, 0.2957], ["O", 0.8095, 0.3313, 0.4889], ["O", 0.47, 0.9193, 0.3994], ["O", 0.3628, 0.1488, 0.745], ["O", 0.537, 0.2105, 0.4889], ["O", 0.3805, 0.8048, 0.4988], ["O", 0.0182, 0.2955, 0.3165], ["O", 0.3964, 0.6375, 0.3824], ["O", 0.9859, 0.8355, 0.534], ["Nb", 0.6884, 0.2271, 0.5446], ["O", 0.9242, 0.5068, 0.8407], ["Nb", 0.6741, 0.0464, 0.3988], ["O", 0.8624, 0.459, 0.7261], ["O", 0.9268, 0.4875, 0.3973], ["O", 0.6252, 0.2136, 0.7625], ["O", 0.4898, 0.0397, 0.5589], ["Nb", 0.9924, 0.426, 0.4668], ["O", 0.444, 0.4073, 0.6084], ["O", 0.3667, 0.5887, 0.5871], ["O", 0.6037, 0.728, 0.4904], ["O", 0.1641, 0.7838, 0.5775], ["O", 0.3596, 0.4927, 0.2261], ["O", 0.4682, 0.5564, 0.7324], ["O", 0.401, 0.8714, 0.7409], ["O", 0.1626, 0.0213, 0.5998], ["Nb", 0.6524, 0.5019, 0.6048], ["O", 0.3879, 0.8813, 0.6351], ["Nb", 0.3711, 0.77, 0.3424], ["O", 0.0692, 0.1041, 0.5102], ["O", 0.6262, 0.1217, 0.677], ["O", 0.1925, 0.6106, 0.3126], ["O", 0.8459, 0.6863, 0.3389], ["O", 0.3221, 0.2602, 0.2573], ["Nb", 0.2245, 0.9558, 0.3755], ["O", 0.739, 0.7045, 0.4175], ["Nb", 0.9224, 0.4495, 0.6533], ["Nb", 0.6472, 0.5696, 0.7364], ["O", 0.901, 0.9361, 0.4439], ["Nb", 0.5854, 0.9586, 0.6209], ["O", 0.7431, 0.1317, 0.3247], ["Nb", 0.0394, 0.4611, 0.3364], ["O", 0.5603, 0.8239, 0.5765], ["O", 0.6748, 0.4803, 0.7929], ["O", 0.7155, 0.6133, 0.5455], ["Nb", 0.8003, 0.3999, 0.7961], ["O", 0.2082, 0.9194, 0.7952], ["O", 0.64, 0.9667, 0.7789], ["Nb", 0.5047, 0.7661, 0.748], ["O", 0.8872, 0.0742, 0.721], ["Nb", 0.0048, 0.1391, 0.4444], ["O", 0.4084, 0.1269, 0.6418], ["O", 0.9243, 0.685, 0.4609], ["O", 0.1041, 0.5838, 0.6491], ["O", 0.3343, 0.5226, 0.4806], ["O", 0.8203, 0.9066, 0.5412], ["O", 0.8582, 0.3535, 0.5903], ["Nb", 0.1058, 0.774, 0.5067], ["Nb", 0.8091, 0.5771, 0.3987], ["O", 0.6508, 0.9022, 0.6806], ["O", 0.9897, 0.9216, 0.7534], ["Nb", 0.4285, 0.9916, 0.4742], ["O", 0.8967, 0.8997, 0.6424], ["Nb", 0.3171, 0.4599, 0.4096], ["O", 0.5895, 0.3969, 0.6915], ["O", 0.5799, 0.2412, 0.2658], ["O", 0.4317, 0.3817, 0.4145], ["O", 0.1709, 0.2578, 0.4101], ["O", 0.2827, 0.4064, 0.3306], ["O", 0.2751, 0.8736, 0.3257], ["O", 0.407, 0.7141, 0.8092], ["O", 0.6184, 0.1967, 0.3861], ["O", 0.6805, 0.2432, 0.8658], ["Nb", 0.4019, 0.5169, 0.6487], ["O", 0.9361, 0.3001, 0.6858], ["Nb", 0.1712, 0.2186, 0.3229], ["O", 0.8452, 0.2495, 0.7903], ["O", 0.8181, 0.9039, 0.2964], ["O", 0.3731, 0.0889, 0.4219], ["O", 0.3766, 0.6786, 0.687], ["O", 0.2224, 0.3942, 0.6724], ["O", 0.8195, 0.6915, 0.7156], ["O", 0.6771, 0.4586, 0.4548], ["O", 0.4866, 0.8186, 0.2927], ["Nb", 0.8376, 0.8763, 0.7113], ["O", 0.4267, 0.9557, 0.8559], ["H", 0.3443, 0.5109, 0.2626], ["H", 0.4028, 0.2545, 0.264], ["H", 0.281, 0.4776, 0.2061], ["H", 0.3484, 0.3484, 0.2397], ["H", 0.6735, 0.2687, 0.9024], ["H", 0.0778, 0.6191, 0.8564], ["H", 0.4995, 0.0485, 0.8545], ["H", 0.736, 0.2014, 0.8684]]}, "definitions": "The barrier for holes is the channel's valence edge less the insulator's, and that for electrons is the insulator's conduction edge less the channel's. By our own rule, the glass's valence edge passes over one filled level for every 20 anions, which in oxides usually puts it 0.2 to 0.7 eV under the highest, and with nitrogen can put it further. Its conduction edge passes over up to as many empty levels that are spread over fewer than ten atoms.", "run_times": ["r²SCAN and HSE06 on the channel in our DFT code, 2 runs (3 to 12 atoms): 10 to 58 s each on 16 vCPUs (AMD EPYC).", "melt, quench and vibrations of the glass with PET-MAD, 6 runs (98 atoms): 1,696 to 1,790 s each on 4 vCPUs (Intel Xeon).", "r²SCAN relaxation of the glass in our DFT code, 6 runs (98 atoms): 217 to 749 s each on 16 vCPUs (AMD EPYC, Intel Xeon).", "levels of the glass in our DFT code, once with HSE06 and twice with dielectric-dependent PBE0, 6 runs (98 atoms): 242 to 459 s each on 16 vCPUs (AMD EPYC).", "melt and quench of the film with PET-MAD, 16 runs (131 atoms): 1,383 to 2,954 s each on 4 vCPUs (AMD EPYC, Intel Xeon).", "relaxation of the sheet on the film with PET-MAD and D3, 16 runs (167 atoms): 237 to 698 s each on 4 vCPUs (AMD EPYC, Intel Xeon).", "r²SCAN+rVV10 relaxation of the stack in our DFT code, 16 runs (167 atoms): 83 to 204 s each on 16 vCPUs (AMD EPYC, Intel Xeon)."]}